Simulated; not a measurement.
{"formula": "FeW3(PO4)6", "space_group": "P1", "property": "orbital make-up of the electronic states", "method": {"name": "r²SCAN+U (U = 2.5 eV on Fe and 3 eV on W), with Löwdin's projections of the states", "program": "our DFT code", "known_error": "In our tests on eleven compounds of Cr to Ni, VASP's U, which acts on other orbitals than our DFT code's, gave the d states 1 to 9 points more of the valence edge, in one made the lowest empty state another band's, and moved the d states' centre up by up to 0.4 eV and the anion's p down by up to 0.6 in the five where those were compared, while another choice of orbitals often changes a share by 10 to 60% of itself."}, "notes": ["Our DFT code projects the states on free atoms' orbitals, made orthogonal by Löwdin's method, and our own script averages over energy, so counts and shares are approximate.", "A shell's centre is the mean energy of the middle 80% of its filled states, over all its element's atoms, and its marks are the means around their 10% and 90% points. Its count includes its share of the bonds, so a formally empty shell has one too.", "What a shell has below the lowest energy that is counted, as in the 2s bands of N, O and F, is left out, so its count can be short.", "Energies are from the valence-band top, and states are counted down to −12 eV. A shell may have gaps between its marks, so its centre is a mean and needn't be a level. Weight in a distant band can pull a mark far out, and the centre too.", "The U lowers the filled states of the shell that it acts on and raises the empty ones, so these figures depend on its size.", "The shares of the highest filled and the lowest empty state are means over any states that are degenerate with them. Those within 0.3 eV can differ, since a flatter band nearby can outweigh that state.", "The rest of the states lies in shells that aren't named, such as most elements' outer s, or in no orbital, as between the atoms. Most metals' empty p shells aren't projected on, so their neighbours' counts and shares take in part of that weight.", "These states are calculated without spin–orbit coupling, which would split W 5d.", "The remaining notes are on the crystal's structure and ground state.", "The gap in r²SCAN+U may be too narrow, but a U on Mo or W can also open a gap in a crystal that is really a metal.", "The magnetic orders were compared without spin–orbit coupling, which is strong on W, and can change which is lowest.", "r²SCAN+U can choose the wrong magnetic order, or give one to a crystal that really has none.", "With a U, an order of the d orbitals can distort a crystal far more than it really does."], "caution": "The crystal's structure or ground state is in some doubt; see the notes after the results.", "structure": {"cell": {"a": 8.557, "b": 8.57, "c": 8.818, "alpha": 118.71, "beta": 90.03, "gamma": 119.8}, "sites": [["Fe", "1a", 0, 0, 0], ["W", "1a", 0.2133, 0.4262, 0.6469], ["W", "1a", 0.5029, 0.9986, 0.496], ["W", "1a", 0.7132, 0.4202, 0.1384], ["P", "1a", 0.1127, 0.4914, 0.3124], ["P", "1a", 0.3198, 0.2095, 0.8195], ["P", "1a", 0.3873, 0.2086, 0.3151], ["P", "1a", 0.6088, 0.9307, 0.8274], ["P", "1a", 0.8272, 0.9311, 0.3204], ["P", "1a", 0.8892, 0.4962, 0.8181], ["O", "1a", 0.0803, 0.5217, 0.794], ["O", "1a", 0.1156, 0.3176, 0.1526], ["O", "1a", 0.1399, 0.4982, 0.4872], ["O", "1a", 0.1609, 0.0497, 0.8445], ["O", "1a", 0.2143, 0.0482, 0.153], ["O", "1a", 0.2638, 0.7107, 0.3474], ["O", "1a", 0.291, 0.3699, 0.8145], ["O", "1a", 0.3492, 0.3348, 0.4909], ["O", "1a", 0.3578, 0.0952, 0.6437], ["O", "1a", 0.4499, 0.7147, 0.7941], ["O", "1a", 0.4515, 0.0852, 0.3506], ["O", "1a", 0.508, 0.3572, 0.9822], ["O", "1a", 0.5574, 0.3815, 0.3014], ["O", "1a", 0.5567, 0.9311, 0.6573], ["O", "1a", 0.6004, 0.104, 0.9928], ["O", "1a", 0.6331, 0.8876, 0.343], ["O", "1a", 0.7394, 0.2904, 0.6375], ["O", "1a", 0.7968, 0.9612, 0.8471], ["O", "1a", 0.821, 0.7325, 0.2809], ["O", "1a", 0.8538, 0.9688, 0.1702], ["O", "1a", 0.8623, 0.4552, 0.9699], ["O", "1a", 0.8918, 0.6854, 0.8523], ["O", "1a", 0.9181, 0.4651, 0.276], ["O", "1a", 0.9847, 0.1245, 0.5046]], "relaxed_in": "r²SCAN+U (U = 2.5 eV on Fe and 3 eV on W)", "starting_structure": "a calculated one from the Materials Project"}, "values": {"filled_shells": {"Fe 3d": {"electrons_per_atom": 5.5, "centre_eV": -7.02, "lower_mark_eV": -8.9, "upper_mark_eV": -3.2}, "W 5d": {"electrons_per_atom": 3.2, "centre_eV": -5.72, "lower_mark_eV": -10.0, "upper_mark_eV": -0.5}, "P 3p": {"electrons_per_atom": 1.0, "centre_eV": -6.95, "lower_mark_eV": -9.1, "upper_mark_eV": -3.7}, "O 2p": {"electrons_per_atom": 5.0, "centre_eV": -4.77, "lower_mark_eV": -8.8, "upper_mark_eV": -2.2}}, "shares_within_0.3_eV_of_the_valence_band_top_percent": {"W 5d": 50, "O 2p": 43, "P 3p": 2, "Fe 3d": 1, "the rest": 4}, "shares_within_0.3_eV_of_the_conduction_band_bottom_percent": {"Fe 3d": 42, "W 5d": 37, "O 2p": 14, "P 3p": 3, "the rest": 3}, "shares_of_the_highest_filled_state_percent": {"W 5d": 50, "O 2p": 45, "P 3p": 2, "Fe 3d": 1, "the rest": 4}, "shares_of_the_lowest_empty_state_percent": {"W 5d": 62, "O 2p": 17, "Fe 3d": 10, "P 3p": 5, "the rest": 6}, "other_spins_edge_below_the_valence_band_top_eV": 1.71, "other_spins_edge_above_the_conduction_band_bottom_eV": 0.56, "top_and_bottom_have_opposite_spins": false}, "ground_state": {"method": "r²SCAN+U", "program": "our DFT code", "energy_above_hull_meV_per_atom": 3, "magnetic_order": "ferrimagnetic"}, "notes_on_the_results": {"notes": ["The remaining notes are on the crystal's structure and ground state.", "The crystal's relaxation began in space group R3 with 34 atoms in the primitive cell, and didn't keep that symmetry.", "The electrons with a U may settle in several states, and this is the lowest that a search found in this cell."]}, "run_times": {"this_property": ["Our DFT code, r²SCAN+U single point with density of states (68 atoms, 48 k-points, 256-point k-mesh for the density of states, spin-polarised): 44 min on 16 vCPUs (AMD EPYC)."]}}